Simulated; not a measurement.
{"material": "amorphous B₅₅C₃₃N₁₂ at 3.109 g/cm³", "family": "covalent amorphous films", "design": {"base": "B", "second": "C", "second_percent": 33, "third": "N", "third_percent": 12, "fourth": null, "fourth_percent": 0, "packing": 103}, "nominal_atomic_percent": {"B": 55.0, "C": 33.0, "N": 12.0}, "method": "One cell of this glass, which learned potentials quenched from the melt and DFT then relaxed. One cell's values scatter about the glass's. Springs hindered gas molecules from forming while it was hot, and where there is Si they also hinder any O from bonding to C or H. The density is an input. So fast a quench leaves far more dangling bonds than a real film has, and the composition may really crystallise or unmix. VASP then calculated the cells in r²SCAN+rVV10 at one k-point, without spin. A cell counts as relaxed if no force is over 0.15 eV/Å. A learned potential proposes how the ions follow a strain or a field, and directions in which it slides are pinned. That can leave one cell's modulus a fifth too high. The moduli are Voigt's averages, an upper bound. Neighbours are counted within 0.4 Å of the sum of their covalent radii but not across four-membered rings, and their means are over the atoms other than hydrogen. The mean bond length averages each kind of bond's median, and leaves out bonds to hydrogen. The formation energy is from the elements' crystals and molecules, whose runs had their own cutoff and k-meshes, with no correction. The electrons' responses are plain r²SCAN's. The spectrum is of independent electrons on a finer mesh, with the empty bands raised by HSE06's shift. The index is at 633 nm, from ε∞ in a finite field, with that spectrum's dispersion. A defect's absorption can pull a cell's index below √ε∞.", "check_against_measurements": {"summary": "Against measurements on deposited films, at their measured densities, this method's mean error, and its root-mean-square error in a change, were: Young's modulus 15% high and 31% (9 cases, and 4 with no value); index 31% high and 76% (10 cases, and 7 with no value); dielectric constant κ 4% low and 23% (13 cases, and 1 with no value). Over amorphous materials of all sorts, they were 1% high and 2% for 50 bond lengths, and 1% high and 13% for 53 coordination numbers. The index did no better than predicting no change. No formation energy or thermal conductivity was compared.", "properties": {"Young's modulus": {"bar": "missed, with an error in a change of 31%, against a bar of 22% and 143% for predicting no change", "least_change_taken_as_resolved": "37%"}, "dielectric constant κ": {"bar": "missed, with an error in a change of 23%, against a bar of 15% and 40% for predicting no change", "least_change_taken_as_resolved": "27%"}, "mean bond length": {"bar": "missed, with an error in a change of 2.7% among films, against a bar of 2% and 22% for predicting no change", "least_change_taken_as_resolved": "4%"}, "mean coordination number": {"bar": "missed, with an error in a change of 13% (15% among films), against a bar of 10% and 69% for predicting no change", "least_change_taken_as_resolved": "17%"}}, "failed": {"refractive index": "an error in a change of 76%, against a bar of 3.5% and 18% for predicting no change"}}, "atoms_in_the_cell": {"B": 56, "C": 34, "N": 12}, "density_g_per_cm3": 3.109, "youngs_modulus_gpa": 586.94, "mean_coordination": 4.451, "mean_bond_length_angstrom": 1.61, "formation_energy_ev_per_atom": 0.14, "pressure_gpa": 27.762, "bulk_modulus_gpa": 348.018, "shear_modulus_gpa": 240.764, "failures": [], "structure_from_the_learned_potential": {"cubic_cell_side_angstrom": 8.578, "positions_angstrom": {"B": [[2.528, 4.42, 6.274], [1.651, 3.328, 1.678], [5.045, 8.127, 7.792], [5.478, 3.391, 5.243], [1.318, 3.907, 4.124], [5.421, 0.986, 5.429], [6.603, 8.325, 6.139], [7.695, 2.457, 5.052], [2.644, 7.954, 4.208], [1.11, 1.543, 1.104], [1.926, 1.792, 3.2], [2.043, 6.236, 2.638], [3.358, 4.435, 1.75], [7.234, 4.449, 4.328], [8.318, 8.25, 7.455], [7.676, 5.357, 6.266], [6.185, 7.033, 0.12], [3.978, 1.075, 2.072], [5.661, 4.366, 0.559], [0.481, 8.426, 2.941], [3.951, 3.142, 3.307], [3.99, 3.992, 7.099], [1.106, 3.895, 7.117], [7.211, 0.986, 7.055], [2.472, 8.53, 7.535], [1.298, 0.085, 5.332], [2.9, 8.382, 1.769], [2.173, 2.008, 5.75], [1.774, 7.49, 0.62], [3.019, 2.475, 8.169], [3.953, 0.913, 4.573], [6.192, 5.77, 2.367], [2.724, 1.534, 1.126], [5.877, 5.5, 6.634], [5.223, 7.794, 3.107], [5.227, 1.23, 8.515], [7.844, 3.125, 0.805], [1.19, 6.476, 6.425], [5.868, 3.302, 2.241], [3.873, 6.491, 6.399], [6.57, 1.118, 0.853], [4.25, 5.522, 4.065], [4.162, 1.647, 6.314], [4.024, 5.996, 8.463], [8.183, 2.418, 2.778], [0.269, 6.961, 4.98], [0.061, 5.369, 1.328], [4.636, 6.511, 2.082], [6.075, 1.466, 3.323], [6.652, 6.876, 7.11], [7.45, 8.148, 0.841], [6.31, 6.824, 5.365], [1.84, 6.432, 4.82], [8.343, 5.765, 3.604], [7.238, 8.381, 4.596], [7.069, 3.411, 7.13]], "C": [[7.806, 0.822, 8.471], [2.585, 3.969, 7.893], [2.303, 1.066, 4.53], [7.936, 2.195, 6.502], [7.703, 6.216, 2.329], [5.459, 5.888, 0.847], [6.569, 4.285, 5.953], [7.763, 7.796, 2.293], [4.596, 3.463, 1.329], [6.628, 8.383, 3.239], [1.567, 6.048, 0.795], [2.574, 5.862, 5.985], [4.758, 6.677, 5.07], [0.332, 2.615, 7.419], [4.497, 8.13, 1.738], [8.377, 3.331, 4.017], [4.149, 2.135, 0.68], [2.032, 0.284, 0.521], [0.334, 5.297, 7.156], [7.745, 7.036, 8.277], [4.504, 1.699, 3.311], [7.599, 6.061, 4.897], [2.721, 5.1, 0.365], [2.373, 3.297, 3.053], [1.137, 8.05, 6.775], [0.026, 5.845, 8.474], [6.037, 4.444, 3.284], [3.495, 5.689, 2.7], [5.59, 0.791, 6.958], [5.511, 8.417, 0.707], [2.815, 1.449, 7.043], [4.258, 7.888, 4.329], [0.099, 1.966, 0.082], [6.863, 2.175, 2.005]], "N": [[0.658, 1.346, 2.555], [4.776, 4.136, 4.109], [6.269, 2.064, 4.741], [1.232, 5.502, 3.725], [0.135, 8.371, 4.459], [1.791, 3.448, 5.539], [4.615, 5.266, 7.264], [4.534, 3.024, 6.266], [0.353, 3.903, 1.472], [3.754, 7.441, 7.607], [6.813, 3.729, 8.473], [1.974, 7.784, 2.83]]}}, "structure_relaxed_by_dft": {"cubic_cell_side_angstrom": 8.578, "positions_angstrom": {"B": [[2.526, 4.446, 6.264], [1.668, 3.366, 1.673], [5.098, 8.098, 7.773], [5.481, 3.404, 5.222], [1.326, 3.929, 4.129], [5.523, 0.976, 5.404], [6.621, 8.291, 6.175], [7.709, 2.522, 5.08], [2.662, 7.944, 4.171], [1.118, 1.473, 1.105], [1.89, 1.796, 3.296], [2.004, 6.277, 2.502], [3.354, 4.444, 1.749], [7.223, 4.421, 4.334], [8.293, 8.249, 7.525], [7.604, 5.391, 6.345], [6.167, 7.025, 0.14], [3.997, 1.086, 2.087], [5.649, 4.389, 0.556], [0.492, 8.418, 2.963], [3.957, 3.151, 3.319], [4.013, 3.975, 7.089], [1.109, 3.864, 7.144], [7.192, 1.002, 7.075], [2.611, 0.007, 7.585], [1.367, 8.477, 5.353], [2.882, 8.379, 1.766], [2.206, 2.027, 5.767], [1.581, 7.541, 8.571], [3.064, 2.513, 8.145], [4.021, 0.885, 4.557], [6.136, 5.84, 2.434], [2.744, 1.571, 1.132], [5.879, 5.475, 6.605], [5.237, 7.766, 3.076], [5.258, 1.265, 8.513], [7.864, 3.137, 0.834], [1.163, 6.409, 6.42], [5.826, 3.259, 2.294], [3.873, 6.498, 6.381], [6.55, 1.155, 0.859], [4.211, 5.539, 4.061], [4.226, 1.624, 6.286], [4.042, 5.974, 8.465], [8.188, 2.388, 2.81], [0.186, 6.905, 5.0], [0.019, 5.385, 1.333], [4.585, 6.526, 2.088], [6.139, 1.479, 3.309], [6.629, 6.83, 7.135], [7.468, 8.164, 0.855], [6.278, 6.799, 5.318], [1.828, 6.462, 4.827], [8.326, 5.792, 3.616], [7.179, 8.347, 4.638], [7.055, 3.422, 7.148]], "C": [[7.812, 0.826, 8.498], [2.592, 3.998, 7.864], [2.302, 1.056, 4.592], [7.964, 2.193, 6.524], [7.673, 6.231, 2.341], [5.416, 5.892, 0.845], [6.581, 4.249, 5.956], [7.774, 7.816, 2.308], [4.591, 3.469, 1.325], [6.623, 8.428, 3.24], [1.578, 6.145, 0.725], [2.574, 5.879, 5.972], [4.724, 6.682, 5.057], [0.356, 2.587, 7.45], [4.469, 8.133, 1.725], [8.409, 3.33, 4.004], [4.175, 2.158, 0.658], [2.083, 0.26, 0.557], [0.322, 5.247, 7.171], [7.713, 7.012, 8.286], [4.545, 1.73, 3.29], [7.538, 5.998, 4.891], [2.707, 5.108, 0.344], [2.381, 3.284, 3.08], [1.183, 7.934, 6.939], [0.017, 5.833, 8.495], [6.027, 4.441, 3.276], [3.448, 5.687, 2.694], [5.587, 0.804, 6.967], [5.504, 8.422, 0.705], [2.859, 1.469, 7.042], [4.236, 7.887, 4.278], [0.109, 1.965, 0.113], [6.889, 2.202, 2.002]], "N": [[0.674, 1.336, 2.574], [4.752, 4.159, 4.114], [6.308, 2.107, 4.74], [1.219, 5.556, 3.711], [0.118, 8.327, 4.525], [1.802, 3.461, 5.553], [4.621, 5.244, 7.24], [4.531, 3.021, 6.246], [0.387, 3.938, 1.456], [3.792, 7.448, 7.603], [6.814, 3.73, 8.492], [1.967, 7.801, 2.814]]}}, "run_times": ["melt and quenches on learned NEPs in LAMMPS, and an anneal on PET-MAD-S 1.6, 6 runs (98 to 102 atoms): 6,152 to 7,848 s each on 4 vCPUs (AMD EPYC).", "r²SCAN+rVV10 relaxation in VASP, 6 runs (98 to 102 atoms): 360 to 1,464 s each on 16 vCPUs (AMD EPYC, Intel Xeon).", "r²SCAN response to a field in VASP, 4 runs (98 to 102 atoms): 312 to 875 s each on 16 vCPUs (AMD EPYC, Intel Xeon).", "r²SCAN+rVV10 force constants in VASP, 3 runs (98 to 102 atoms): 345 to 919 s each on 16 vCPUs (Intel Xeon).", "r²SCAN+rVV10 elastic constants in VASP, 6 runs (98 to 102 atoms): 492 to 1,075 s each on 16 vCPUs (AMD EPYC, Intel Xeon).", "HSE06 levels in VASP, 4 runs (98 to 102 atoms): 47 to 68 s each on 16 vCPUs (AMD EPYC).", "r²SCAN optical spectrum in VASP, 4 runs (98 to 102 atoms): 104 to 230 s each on 16 vCPUs (AMD EPYC, Intel Xeon).", "r²SCAN+rVV10 force constants in VASP, with no result: 274 s on 16 vCPUs (Intel Xeon)."]}